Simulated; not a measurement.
{"formula": "Ga2TeSeS", "space_group": "Cc", "property": "relaxed structure and formation energy", "method": {"name": "r²SCAN+rVV10", "program": "dft"}, "notes": ["A learned potential took the relaxation's first steps, and DFT finished it. No distortion of lower symmetry was looked for, except any that an order of spins or orbitals brings, so the crystal may be unstable against one.", "The values with spin–orbit coupling rest on a further run, with no atom moved. All the others leave it out.", "The hull is built from a list of measured and predicted phases of these elements, in the same method. Most of those were relaxed by a learned potential and then loosely by DFT, which in a few left the potential's cell as it was.", "A label such as Ga1 counts that element's sites, in the structure's order.", "Our list of phases has no other structure of this formula, so none was compared.", "The gap in r²SCAN+rVV10 is typically 20 to 30% too narrow, by our tests.", "With spin–orbit coupling a gap in r²SCAN+rVV10 is usually too narrow, so it needn't be nearer the real one than the gap without."], "structure": {"cell": {"a": 11.988, "b": 6.655, "c": 7.566, "beta": 120.22}, "sites": [["Ga", "4a", 0, 0.0626, 0], ["Ga", "4a", 0.1487, 0.3997, 0.4877], ["Te", "4a", 0.3522, 0.3692, 0.1042], ["Se", "4a", 0.0201, 0.414, 0.112], ["S", "4a", 0.1892, 0.0902, 0.6132]], "relaxed_in": "r²SCAN+rVV10", "before_relaxation": {"source": "a calculated one from the Open Quantum Materials Database", "space_group": "Cc", "cell": {"a": 12.088, "b": 6.712, "c": 7.655, "beta": 120.26}, "sites": [["Ga", "4a", 0, 0.0636, 0], ["Ga", "4a", 0.1483, 0.3989, 0.4907], ["Te", "4a", 0.3516, 0.3673, 0.1035], ["Se", "4a", 0.0176, 0.4158, 0.1131], ["S", "4a", 0.1896, 0.0892, 0.6145]]}}, "values": {"formation_energy_eV_per_atom": -0.605, "energy_above_hull_meV_per_atom": 40, "cohesive_energy_eV_per_atom": 3.47, "band_gap_eV": 1.89, "gap_is_direct": true, "least_direct_gap_eV": 1.89, "density_g_per_cm3": 4.82, "volume_Å3_per_atom": 26.08, "magnetic_order": "none", "formation_energy_with_spin_orbit_eV_per_atom": -0.601, "band_gap_with_spin_orbit_eV": 1.74, "least_direct_gap_with_spin_orbit_eV": 1.74, "dimensions_of_bonding": 3, "is_polar": true, "nearest_neighbours_Å": {"Ga–S": 2.22, "Ga–Se": 2.46, "Ga–Te": 2.61}, "neighbours": {"Ga1": "1 S at 2.23 Å, 1 Se at 2.46 Å and 2 Te at 2.61 and 2.64 Å [GaSSeTe₂ tetrahedron, angles 97 to 119°]", "Ga2": "1 S at 2.22 Å, 2 Se at 2.46 and 2.50 Å and 1 Te at 2.63 Å [GaSSe₂Te tetrahedron, angles 103 to 116°]", "Te": "3 Ga (1 at 2.61, 1 at 2.63 and 1 at 2.64 Å)", "Se": "3 Ga (2 at 2.46 and 1 at 2.50 Å)", "S": "2 Ga at 2.22 and 2.23 Å (107° apart)"}, "shortest_distances_of_other_pairs_Å": {"Ga–Ga": 3.58}, "lowest_mixture_of_other_formulas": [{"formula": "Ga2TeS2", "space_group": "I4_1md", "share_of_atoms": 0.5, "formation_energy_eV_per_atom": -0.69, "structure_is_from": "the Materials Project"}, {"formula": "Ga2TeSe2", "space_group": "I4_1md", "share_of_atoms": 0.5, "formation_energy_eV_per_atom": -0.6, "structure_is_from": "the Materials Project"}], "energy_above_that_mixture_meV_per_atom": 40}, "notes_on_the_results": {"notes": ["Through its 2 Te, 1 Se and 1 S, Ga1 shares corners with 7 Ga (Ga–S/Te/Se–Ga 95 to 108°). Through its 1 Te, 2 Se and 1 S, Ga2 shares corners with 7 Ga (Ga–S/Se/Te–Ga 105 to 108°).", "The formation energy is relative to α-Ga, trigonal Te, trigonal Se and orthorhombic S₈.", "No moments survive from a start with parallel spins.", "The band gap is direct, at Γ."], "on_the_method": {"known_error": "On compounds with a large volume per atom in our tests, it missed measured formation enthalpies by 0.06 eV per atom and volumes by 1.7% on average. Its competing phases and elements may have used any of our builds. Put on one zero, their energies agreed within 0.13 meV per atom in nine of ten, but about one magnetic run in fifty ended in another state."}}, "run_times": {"relaxation_and_ground_state": ["The learned potential PET-MAD, first guess at the structure, which DFT may not use (10 atoms): 11 s on 4 vCPUs (AMD EPYC).", "r²SCAN+rVV10 single point, 3 runs (10 atoms): from 11 s (3×3×3 k-mesh) to 26 s (144 k-points) on 4 vCPUs (AMD EPYC), summing to 57 s.", "r²SCAN+rVV10 relaxation (10 atoms, 36 k-points, 7 steps): 12 s on 16 vCPUs (AMD EPYC).", "r²SCAN+rVV10 single point with band energies (10 atoms, 36 k-points, bands at 88 k-points): 13 s on 16 vCPUs (AMD EPYC).", "r²SCAN+rVV10 single point with band energies (10 atoms, 36 k-points, bands at 20 k-points): 18 s on 4 vCPUs (AMD EPYC).", "r²SCAN+rVV10+SOC single point with band energies, 2 runs (10 atoms, 3×3×3 k-mesh): 12 s (bands at 11 k-points) and 14 s (with a search for the band edges over many further k-points) on 16 vCPUs (AMD EPYC).", "Together these used 19 vCPU-minutes."]}}